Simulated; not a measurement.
{"formula": "Ac2MgFeO6", "space_group": "C2/m", "property": "magnetocrystalline anisotropy and orbital moments", "method": {"name": "r²SCAN with spin–orbit coupling, in the projected form, by second variation", "program": "dft", "known_error": "Our tests hardly cover such a crystal, and so don't give its error. r²SCAN has no unique form for spins that can tilt. On 60 random magnets with small cells, in the DFT code but with older PAW data and coarser k-meshes, the spin–orbit part in its multicollinear form, which we trust less, differed from the projected form's by a median of 21%, and had the other sign for 6. In the projected form, second variation came within 10% of self-consistent runs for 56 of the 58 of those that had both."}, "notes": ["These values belong to the calculated collinear order, which may well not be the real one, and another order would have others.", "The anisotropy field is 2K/M, the magnetic hardness is √(K/μ₀M²), and the bound on the energy product is for a coercivity as large as that field.", "With so heavy an element, second variation can be a third off a self-consistent result.", "None of the insulators with first-row d³ or high-spin d⁵ ions that we set against measurement had a measured anisotropy over 0.3 meV per magnetic atom. Where the calculated one was larger, PBE and r²SCAN have differed by as much as a factor of two or three.", "The anisotropy is for 0 K, and includes the dipolar energy. We haven't tested the orbital moments against measurements.", "An element's sites are numbered as they come in the structure.", "The remaining notes are on the crystal's structure and ground state.", "In our tests on oxides, the gap in r²SCAN with a U missed measured ones by 0.5 eV on average, and was about as often too wide as too narrow.", "r²SCAN+U can choose the wrong magnetic order, or give one to a crystal that really has none."], "caution": "Some of these results are doubtful; see the notes after them.", "structure": {"cell": {"a": 9.8, "b": 5.512, "c": 5.56, "beta": 123.83}, "sites": [["Mg", "2a", 0, 0, 0], ["Fe", "2d", 0, 0.5, 0.5], ["Ac", "4i", 0.249, 0, 0.7484], ["O", "4i", 0.2464, 0, 0.2026], ["O", "8j", 0.0225, 0.2607, 0.2853]], "relaxed_in": "r²SCAN+U (U = 2.5 eV on Fe)", "starting_structure": "a calculated one from the Alexandria database"}, "values": {"anisotropy_constant_MJ_per_m3": 1.33, "anisotropy_energy_meV_per_magnetic_atom": 1.0, "easy_axis": "[0.74 0 1]", "hard_axis": "b", "direction_is_clear_of_the_known_error": null, "anisotropy_field_T": 8.9, "magnetic_hardness_parameter": 3.46, "bound_on_the_energy_product_kJ_per_m3": 28, "spin_magnetisation_T": 0.37, "orbital_moments_μB": {"spins along [0.74 0 1]": {"Fe": 0.006, "O2": 0.003}, "spins along [−0.21 0 1]": {"Fe": 0.02, "O2": 0.0}}}, "ground_state": {"method": "r²SCAN+U", "program": "dft", "energy_above_hull_meV_per_atom": 0, "magnetic_order": "ferromagnetic", "kind_of_order_is_decided_in_this_method": false}, "notes_on_the_results": {"notes": ["These values may be far off, even in sign, since it is an insulator whose Fe has 4 of one spin's d orbitals, and none of the other's, over 80% full.", "Spin–orbit coupling is added to the collinear state by second variation. In r²SCAN the spin moments within atomic spheres are Fe 3.13, O1 0.13, O2 0.06 μB. This calculation leaves out the U, so its moments and gap differ from the ground state's. Without spin–orbit coupling, and on a rough k-mesh, the gap is about 0.5 eV.", "The easiest direction comes out as [0.74 0 1]. Spins along [−0.21 0 1] cost 1.04 meV per magnetic atom more, and along b, the hardest, 1.14. The barrier between the first two is K = 1.33 MJ/m³.", "In meV per magnetic atom, the energy along [−0.21 0 1] less that along [0.74 0 1] is made of +1.03 from spin–orbit coupling in second variation and +0.00 from the dipolar fields between the atoms (without a sample's shape). Half the change in each element's spin–orbit energy is Mg +0.00, Fe +1.09, Ac +0.02, O −0.08. That splits what two elements cause together equally between them, and would add up to the first part if second order were exact.", "Orbital moments are means over a site's atoms, projected on orthogonalised (Löwdin) atomic orbitals, in second variation, and positive where parallel to the atom's spin.", "The dipolar part is summed over the spin density of the run without spin–orbit coupling. It leaves out each atom's field on itself, taking an atom to be all the points that lie nearest to it. With touching spheres as the atoms, it would be +0.01 meV per magnetic atom, in place of +0.00.", "In its projected form, r²SCAN sees the spin density only along the direction that is being tested, so a tilt of the spins away from that direction has no exchange field.", "The finest k-mesh has 1,000 points, with a smearing of 0.05 eV. The directions are compared by their free energies at that smearing. The PAW data and the cutoff, of 594 eV, are the defaults of the DFT code.", "The remaining notes are on the crystal's structure and ground state.", "The magnetic order is undecided, since the lowest states are too close to rank with confidence."]}, "run_times": {"this_property": ["r²SCAN single point (10 atoms, 5×5×5 k-mesh, spin-polarised): 17 s on 4 vCPUs (Intel Xeon).", "NumPy and SciPy, dipolar sum over the spin density: 5 s on 4 vCPUs (Intel Xeon).", "r²SCAN single point with force-theorem magnetic anisotropy, continued from the converged state (10 atoms, 5×5×5 k-mesh, 10×10×10 k-mesh for the non-self-consistent bands, spin-polarised): 2.5 min on 4 vCPUs (Intel Xeon).", "Together these used 12 vCPU-minutes."]}}